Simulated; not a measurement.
{"formula": "Cs2Bi2Al2O7", "space_group": "P-3m1", "property": "effective masses", "method": {"name": "r²SCAN without spin–orbit coupling or phonons, as the bare bands' conductivity masses, averaged over each edge's carriers at 300 K", "program": "The DFT code and BoltzTraP2 26.3.1", "known_error": "In our tests against HSE06 with spin–orbit coupling, r²SCAN's mean masses were 8% off for the electrons of 12 semiconductors and 13% off for the holes of nine, which were mostly too light."}, "notes": ["A carrier's mass is the harmonic mean over directions.", "The distance to the next band is the least at one k-point, among the states within 0.1 eV of the edge.", "Spin–orbit coupling on its heavy atoms can change the masses markedly.", "Values are capped at 50 mₑ. A heavier mass is only rough, and the interpolation's noise can make it far too light.", "Coordinates of k are in the reciprocal axes of the conventional cell."], "caution": "Some of these results are doubtful; see the notes after them.", "values": {"electron_mass_mₑ": 0.77, "electron_masses_by_direction_mₑ": {"in the ab plane": 0.62, "along c": 1.6}, "electron_density_of_states_mass_mₑ": 1.3, "effective_density_of_conduction_states_at_300_K_per_cm3": 3.6e+19, "conduction_bottom_at": "K", "distance_to_the_next_conduction_band_eV": 1.03, "hole_mass_mₑ": 2.5, "hole_masses_by_direction_mₑ": {"in the ab plane": 1.7, "along c": "over 50"}, "hole_density_of_states_mass_mₑ": 5.0, "effective_density_of_valence_states_at_300_K_per_cm3": 2.8e+20, "valence_top_at": "Γ", "distance_to_the_next_valence_band_eV": 0.0}, "structure": {"cell": {"a": 5.831, "c": 8.864}, "sites": [["Cs", "2d", "1/3", "2/3", 0.4068], ["Bi", "2d", "1/3", "2/3", 0.8623], ["Al", "2c", 0, 0, 0.1951], ["O", "1a", 0, 0, 0], ["O", "6i", 0.1639, 0.8361, 0.7333]], "relaxed_in": "r²SCAN", "starting_structure": "a calculated one, made by putting other elements into a structure from the Materials Project or the Crystallography Open Database and relaxing it with the learned potential PET-OMat"}, "ground_state": {"method": "r²SCAN", "program": "dft", "energy_above_hull_meV_per_atom": 0, "magnetic_order": "none"}, "notes_on_the_results": {"notes": ["Holes, whose edge lies at Γ: 1.67 mₑ in the ab plane and 190 along c, with a harmonic mean of 2.50. Their density-of-states mass, with all bands and valleys, is 4.97 mₑ. At the edge's own wavevector, the next band lies 0.02 eV lower. Among the states within 0.1 eV of the edge, that vertical distance falls to zero.", "HSE06 puts the valence top near k = (0.27, 0.27, 0), so the holes' masses may differ from these.", "The remaining notes are on the crystal's structure and ground state.", "Without spin–orbit coupling, a wide gap in r²SCAN of an oxide of Bi is typically within about 10% of the measured edge of absorption."]}, "run_times": {"this_property": ["r²SCAN single point with band energies (13 atoms, 36 k-points, bands at 31 k-points): 14 s on 4 vCPUs (Intel Xeon).", "r²SCAN single point with band energies, 4 runs (13 atoms, 36 k-points): from 9 s (bands at 71 k-points) to 31 s (bands at 320 k-points) on 16 vCPUs, summing to 66 s.", "BoltzTraP2, band interpolation and Boltzmann transport (13 atoms, 7 bands, 240 irreducible k-points): 6 s on 4 vCPUs (AMD EPYC).", "Together these used 19 vCPU-minutes."]}}